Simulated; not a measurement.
{"formula": "Tb3Ru4Si12", "space_group": "Cmce", "property": "plasma frequency and Fermi velocity", "method": {"name": "r²SCAN", "program": "Our DFT code and BoltzTraP2 26.3.1", "known_error": "In our tests on 28 metals, its plasma frequencies missed the measured ones by 13% in the median and were mostly too high, most of all in the magnets Fe and FeSn, at 1.7 and 2.6 times the measured."}, "notes": ["BoltzTraP2 interpolated the bands from 434 irreducible k-points. The sums over the Fermi surface are at 300 K, without spin–orbit coupling. The plasma frequency is Drude's, unscreened. All electrons are taken to have one mean free path λ, which isn't calculated. Correlations that make electrons heavier are left out.", "The remaining notes are on the crystal's structure and ground state.", "Tb is calculated as trivalent, with its 4f electrons held in the core, so their moment and levels are left out. Its PAW file is pslibrary's, regenerated with an added f projector that was set by agreement with VASP."], "values": {"plasma_frequency_eV": 1.84, "rms_fermi_velocity_1e5_m_per_s": 3.18, "resistivity_times_mean_free_path_1e-16_ohm_m2": 49.8, "lowest_plasma_frequency_eV": 1.78, "highest_plasma_frequency_eV": 1.88, "resistivity_times_mean_free_path_along_best_axis_1e-16_ohm_m2": 47.9, "resistivity_times_mean_free_path_along_worst_axis_1e-16_ohm_m2": 53.3}, "structure": {"cell": {"a": 18.461, "b": 8.114, "c": 8.118}, "sites": [["Tb", "4a", 0, 0, 0], ["Tb", "8e", 0.25, 0.2468, 0.25], ["Ru", "8d", 0.1688, 0, 0], ["Ru", "8f", 0, 0.1269, 0.6271], ["Si", "8d", 0.2945, 0, 0], ["Si", "8f", 0, 0.166, 0.3342], ["Si", "16g", 0.1171, 0.0043, 0.7271], ["Si", "16g", 0.1171, 0.2272, 0.5054]], "relaxed_in": "r²SCAN", "starting_structure": "a calculated one from the Materials Project"}, "ground_state": {"method": "r²SCAN", "program": "our DFT code", "energy_above_hull_meV_per_atom": 3, "magnetic_order_without_4f_moments": "none"}, "notes_on_the_results": {"notes": ["The plasma frequency is 1.88 eV along c, 1.87 along b and 1.78 along a, with a root mean square of 1.84. On their own k-mesh, these sums have 0.21 states per eV and atom at the Fermi level.", "The resistivity times λ is 47.9 × 10⁻¹⁶ Ω m² along c, 48.6 along b and 53.3 along a, with a harmonic mean of 49.8."]}, "run_times": {"this_property": ["Our DFT code, r²SCAN single point with band energies, 7 runs (38 atoms, 90 k-points): from 31 s (bands at 36 k-points) to 2.1 min (bands at 320 k-points) on 16 vCPUs (AMD EPYC), summing to 8.3 min.", "BoltzTraP2, band interpolation and Boltzmann transport, 4 runs (38 atoms): from 2 s (6 bands, 36 irreducible k-points) to 3 s (7 bands, 434 irreducible k-points) on 4 vCPUs (AMD EPYC), summing to 9 s.", "Together these used 2.2 vCPU-hours."]}}